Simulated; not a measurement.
{"step": "C2H5* → CH3* + CH2*", "face": "NiSi₂(111)", "about": "Part of a network of reactions for the thermal atomic layer deposition of NiSi2 on itself. The slab was cut from the crystal at rev-vdW-DF2's lattice (a = 5.437 Å), and is 10.9 Å thick, with its lowest 50% of atoms held and Si outermost. In rev-vdW-DF2 it had the lowest surface energy of 18 endings of 9 low-index faces that aren't polar, each in its smallest cell, at chemical potentials midway between those of the film's equilibria with its two neighbouring solids. In rev-vdW-DF2's tests of this slab with Cl, CO and an adatom, a finer k-mesh than the energies' moved an energy of adsorption by up to 0.02 eV (2.5%), a wider cell (where the site was the same) by 0.009 eV (1.1%), and more held layers by 0.01 eV (1.2%), where the percentages are of those energies' mean size.", "method": "Plane-wave PAW DFT in our DFT code. rev-vdW-DF2 made the structures and vibrations, from starts that learned potentials proposed, and r²SCAN+rVV10, optB88-vdW and RPBE are single points on those structures. optB88-vdW is close kin to rev-vdW-DF2, so their agreement shows little, and RPBE has no dispersion, so it binds large fragments too weakly. A star marks what is adsorbed. Each fragment is alone in its cell on a clean face, where a film that grows is crowded and rough. Energies are electronic, with no zero-point energy unless they say so. The slab is Ni36Si72, with its lowest 54 atoms held, in a cell of 1.15 nm² by 27.5 Å, with a dipole correction. Its k-mesh is 2×2 shifted for structures and 3×3 shifted for energies, which are extrapolated from a Gaussian smearing of 0.2 eV. Each energy had a search for lower electronic states. rev-vdW-DF2's also tested for a magnet, and the other methods have spin only where it found one. Wavenumbers are with the slab held still, so by the reduced mass the stretch of a bond to one of its atoms is too low, by up to about half where that atom is much the lighter. Reactants and products are each at their lowest found, and apart, from runs that aren't among those timed here. Atoms count as bonded within 1.22 times the sum of their covalent radii plus 0.1 Å, and hollows of different stacking aren't told apart.", "search": "The learned potential PET-MAD began 18 scans and 40 guesses with the bonds half made, and refined the lowest, which it also tried at 24 other places. Another learned potential climbed from 32 copies of the lowest tops. DFT tried 2 of the lowest paths, and a lower one may exist. Moves between sites and conformers are taken to be faster than the step. One calculator jumped between all these structures, which is the likely cause of any warning on its trajectory's energy.", "known_errors": ["Against 15 barriers of small molecules on Ru, Rh, Ir and NiAl, derived from measurements (three are those of functionals that match molecular beams, one of them RPBE), the mean absolute error was 0.41 eV (46% of the mean size) in rev-vdW-DF2, 0.50 (55%) in r²SCAN+rVV10, 0.35 (39%) in optB88-vdW and 0.16 (18%) in RPBE. On average rev-vdW-DF2 put the 7 from the gas 0.56 eV (77%) too low, the 5 splittings on the surface 0.29 eV (31%) too low and the 3 recombinations 0.28 eV (22%) too high. In rev-vdW-DF2, 29 differences between them of over 0.2 eV (0.87 on average) were 58% off, and 86% had the right sign. So rev-vdW-DF2 missed our pass mark (0.2 eV and 25%, with differences under 50% off and 85% right in sign). RPBE met it. Trends between faces are barely tested. No measured case had a halogen, a precursor or a large ligand, or was on Mo or a silicide.", "A random 162 steps were searched again on PET-MAD alone, about three times as hard and from another seed. In rev-vdW-DF2 its top was over 0.1 eV lower (about 14% of a typical barrier) in 24, and that much higher in 11. Only 10 of the lower ones were converged saddles that lead to the products, and those were at most 0.5 eV lower.", "As a test of the program alone, VASP made r²SCAN+rVV10 single points on the same structures for 1099 steps of smaller fragments without spin. Its barriers differed from our DFT code's by a mean 0.004 eV (0.6% of their mean size), and by at most 0.03."], "outcome": "The top is a saddle that was converged on DFT's forces, with a negative curvature along its mode. DFT relaxations from its two sides gave the structures before and after it. Those could stop at 0.05 eV/Å, so either may be a shelf and no true minimum.", "top_above_the_reactants_eV": {"rev-vdW-DF2": 2.62, "r²SCAN+rVV10": 2.78, "optB88-vdW": 2.64, "RPBE": 2.75, "range": "0.16 eV, 6% of their mean size (0.16 eV without RPBE)"}, "reaction_energy_eV": {"rev-vdW-DF2": 0.46, "r²SCAN+rVV10": 0.42, "optB88-vdW": 0.45, "RPBE": 0.55, "range": "0.13 eV, 28% of their mean size (0.04 eV without RPBE)", "signs": "agree"}, "rates": {"about": "By transition-state theory, at kT/h over the highest in free energy of the top and the two sides, with no tunnelling, diffusion or count of equivalent paths. Where two fragments meet, a constant is per site, and is to be multiplied by both coverages. The adsorbate's atoms vibrate harmonically on a rigid slab, with imaginary modes and those under 50 cm⁻¹ raised to that, which understates the entropy of what is loosely bound.", "°C": [200, 300, 400], "forward": {"rev-vdW-DF2_zero_point_change_to_the_top_eV": -0.12, "rev-vdW-DF2_prefactor_over_the_top_at_300_°C_per_s": "5.6e+12", "log10_rate_constant_per_s": {"rev-vdW-DF2": [-14.0, -9.3, -5.9], "r²SCAN+rVV10": [-15.7, -10.7, -7.1], "optB88-vdW": [-14.3, -9.5, -6.1], "RPBE": [-15.4, -10.4, -6.9], "range": [1.7, 1.4, 1.2], "range_without_RPBE": [1.7, 1.4, 1.2]}}, "backward": {"rev-vdW-DF2_zero_point_change_to_the_top_eV": -0.02, "rev-vdW-DF2_prefactor_over_the_top_at_300_°C_per_s": "8.9e+12", "log10_rate_constant_per_s": {"rev-vdW-DF2": [-9.9, -5.9, -3.0], "r²SCAN+rVV10": [-12.0, -7.6, -4.5], "optB88-vdW": [-10.2, -6.1, -3.2], "RPBE": [-10.3, -6.2, -3.3], "range": [2.1, 1.7, 1.5], "range_without_RPBE": [2.1, 1.7, 1.5]}}}, "in_rev-vdW-DF2": {"apart": {"C2H5*": "C to 1 Si", "CH2*": "C to 1 Ni and 1 Si", "CH3*": "C to 1 Si"}, "along_the_path": {"before": {"eV_against_the_top_on_the_structures_mesh": -2.61, "parting_C1–C4_Å": 1.53, "bonded": "C to 1 Si"}, "top": {"eV_against_the_top_on_the_structures_mesh": 0.0, "parting_C1–C4_Å": 2.15, "bonded": "C to 1 Ni and 1 Si; C to 1 Si"}, "after": {"eV_against_the_top_on_the_structures_mesh": -1.48, "parting_C1–C4_Å": 3.02, "bonded": "C to 1 Ni and 1 Si; C to 1 Si"}}, "at_the_top": {"bonds_to_the_slab_Å": {"C1–Si(s)": [1.88], "C1–Ni(s)": [2.23], "C4–Si(s)": [2.18]}, "own_bonds_Å": {"C1–H2": 1.09, "C1–H3": 1.1, "C4–H5": 1.09, "C4–H6": 1.1, "C4–H7": 1.09}, "bader_charge_e": -0.76, "bader_charges_e": {"C1": -0.73, "H2": 0.07, "H3": 0.06, "C4": -0.31, "H5": 0.04, "H6": 0.06, "H7": 0.05}, "work_function_eV": {"clean": 4.74, "with_it": 4.25}, "d_band_centre_of_the_bonded_atoms_when_clean_eV": -2.67, "largest_move_of_a_slab_atom_Å": 0.15, "wavenumbers_cm-1": "499i 96 120 168 204 303 544 647 674 752 859 934 1128 1316 1356 1391 2934 2977 3039 3091 3104", "structure_Å": "C1 0.00 0.00 1.37; H2 -0.80 -0.43 1.98; H3 0.42 0.93 1.78; C4 1.40 -1.39 2.23; H5 1.47 -0.66 3.05; H6 2.42 -1.69 1.94; H7 0.78 -2.25 2.46; Ni(s) -0.90 0.22 -0.65; Si(s) 1.07 -0.91 0.13"}}, "run_times": ["a search for a fragment's poses with the learned potential PET-MAD (115 atoms): 286 s on 16 vCPUs (AMD EPYC).", "a search for a step's saddles with the learned potential PET-MAD (115 atoms): 1,665 s on 16 vCPUs (AMD EPYC).", "rev-vdW-DF2 search for a saddle and its ends in our DFT code, with the learned potential PET-MAD choosing the steps (115 atoms): 1,158 s on 16 vCPUs (AMD EPYC).", "rev-vdW-DF2 relaxation of a slab in our DFT code (108 atoms): 33 s on 16 vCPUs (AMD EPYC).", "rev-vdW-DF2 single point on a slab in our DFT code, with a search for lower electronic states, 3 runs (108 to 115 atoms): 26 to 402 s each on 16 vCPUs (AMD EPYC).", "r²SCAN+rVV10 single point on a slab in our DFT code, with a search for lower electronic states, 2 runs (108 to 115 atoms): 128 to 237 s each on 16 vCPUs (AMD EPYC).", "optB88-vdW single point on a slab in our DFT code, with a search for lower electronic states, 2 runs (108 to 115 atoms): 47 to 53 s each on 16 vCPUs (AMD EPYC).", "RPBE single point on a slab in our DFT code, with a search for lower electronic states, 2 runs (108 to 115 atoms): 45 to 58 s each on 16 vCPUs (AMD EPYC).", "searches for saddles and their ends with a learned potential, and not DFT (115 atoms): 24 s on one shared H100.", "rev-vdW-DF2 force constants of an adsorbate by finite differences in our DFT code, 2 runs (115 atoms): 376 to 428 s each on 16 vCPUs (AMD EPYC)."]}